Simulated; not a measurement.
{"formula": "CdSiP2", "space_group": "I-42d", "property": "sound speeds, the Debye temperature, and rough estimates of the thermal conductivity", "method": {"name": "Christoffel's equation for sound, starting from the crystal as relaxed in r²SCAN", "program": "VASP 6.6.1", "run_in": "r²SCAN", "by_quantity": ["Debye temperature, longitudinal speed of sound, transverse speed of sound: r²SCAN, from the elastic constants"], "in_general": "The elastic constants, from strained cells in the ground state's own method, give the speeds and the Debye temperature. Cahill's model gives the conductivity of a glass, and Slack's formula a rough one for the crystal, with no scattering calculated and the anharmonicity guessed from Poisson's ratio. In our test on 51 measured crystals, with r²SCAN's elastic constants, Slack's was typically off by a factor of 2.6, either way. The ground state's own program gives the stresses. Our own scripts fit the elastic constants to them, and apply the published formulas."}, "values": {"longitudinal_sound_speed_of_a_polycrystal_in_km/s": 5.96, "shear_sound_speed_of_a_polycrystal_in_km/s": 3.29, "Debye_mean_of_the_sound_speeds_in_km/s": 3.63, "highest_sound_speed_in_any_direction_in_km/s": 6.34, "lowest_sound_speed_in_any_direction_in_km/s": 2.55, "acoustic_impedance_of_a_polycrystal_in_MRayl": 23.6, "Debye_temperature_from_the_elastic_constants_in_K": 391, "least_lattice_thermal_conductivity_at_300_K_by_Cahill's_model_in_W/(m_K)": 0.81, "lattice_thermal_conductivity_at_300_K_by_Slack's_formula_in_W/(m_K)": 8.0}, "structure": {"cell": {"a": 5.688, "c": 10.481}, "sites": [["Cd", "4a", 0, 0, 0], ["Si", "4b", 0, 0, 0.5], ["P", "8d", 0.296, 0.25, 0.125]], "relaxed_in": "r²SCAN", "starting_structure": "a calculated one from the Open Quantum Materials Database"}, "notes_on_the_results": {"notes": ["Sound, from the elastic constants by VASP's r²SCAN: in a polycrystal 5.96 km/s lengthwise and 3.29 in shear, from a bulk modulus of 83.5 GPa, a shear modulus of 42.9 GPa and a density of 3.97 g/cm³. Its acoustic impedance is 23.6 MRayl.", "The three waves' speeds in km/s are 5.67, 3.84 and 3.71 along a; 5.28, 3.84 and 3.84 along c. Over all directions they range from 2.55 to 6.34.", "Debye temperature: 391 K, from a mean speed of 3.63 km/s, which is over the single crystal's directions and weights the slowest waves most.", "Cahill's model gives 0.81 W/(m K) at 300 K for the conductivity that its lattice would have as a glass, which is roughly the least that it could have.", "Slack's formula gives 8 W/(m K) at 300 K, for 8 atoms in the primitive cell and a Grüneisen parameter of 1.66, which is only guessed from Poisson's ratio, 0.28. No scattering of phonons was calculated."]}, "run_times": {"this_calculation": ["The learned potential PET-OMat, finite-difference Hessian to precondition DFT's relaxation, 5 runs (8 atoms): 8 to 11 s each on 4 vCPUs (AMD EPYC), summing to 48 s.", "VASP, r²SCAN relaxation in a fixed cell for the elastic constants, 4 runs (8 atoms, 5×5×5 k-mesh): from 62 s (2 steps) to 3.7 min (3 steps) on 16 vCPUs (AMD EPYC), summing to 9.3 min.", "VASP, r²SCAN relaxation in a fixed cell for the elastic constants (8 atoms, 5×5×5 k-mesh, 2 steps): 2.4 min on 4 vCPUs (Intel Xeon).", "Together these used 2.7 vCPU-hours."]}}